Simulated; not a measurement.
{"formula": "Zr3NiBi", "space_group": "P2_1/m", "property": "electric field gradients and quadrupole couplings", "method": {"name": "r²SCAN", "program": "our DFT code", "known_error": "In our tests on 74 crystals, 83 quadrupole couplings of various elements lay typically 10% from the measured ones, and within 25% four times in five, though small ones can be far off."}, "notes": ["The gradients are for atoms at rest. Vzz is the tensor's principal value of largest size. A coupling is the size of eQVzz/h, for the isotope's tabulated quadrupole moment Q (Stone, IAEA, INDC(NDS)-0833, 2021, and for Bi arXiv:2503.19488). A site's number counts its element's sites in the structure's order. The gradients are calculated with harder PAW data than usual, which can change the gradients at elements other than Bi by about a tenth.", "Spin–orbit coupling is left out, which can move the gradients at and beside Bi. In our tests it moved some heavy elements' by next to nothing, and Bi's in Bi₂Se₃ by over half.", "The gradient at Ni is less sure than the known error says. In our repeats of gradients over 0.3 × 10²¹ V/m² that passed our other checks, our DFT code's and VASP's sizes differed by over a quarter at 17 of 48 sites of Ni and 12 of 44 of Ir, against 4% of all others."], "caution": "Some of these results are doubtful; see the notes after them.", "structure": {"cell": {"a": 7.591, "b": 4.029, "c": 7.796, "beta": 116.66}, "sites": [["Zr", "2e", 0.0388, 0.25, 0.2173], ["Zr", "2e", 0.3207, 0.25, 0.9095], ["Zr", "2e", 0.6782, 0.25, 0.4136], ["Ni", "2e", 0.076, 0.25, 0.5778], ["Bi", "2e", 0.671, 0.25, 0.8022]], "relaxed_in": "r²SCAN", "starting_structure": "a calculated one from the Alexandria database"}, "values": {"sites": {"Zr1": {"Vzz_1e21_V_per_m2": 4.87, "asymmetry": 0.69, "isotope": "91Zr", "quadrupole_coupling_size_MHz": 20.7, "highest_NQR_line_MHz": 5.77}, "Zr2": {"Vzz_1e21_V_per_m2": -2.74, "asymmetry": 0.19, "isotope": "91Zr", "quadrupole_coupling_size_MHz": 11.6, "highest_NQR_line_MHz": 3.47}, "Zr3": {"Vzz_1e21_V_per_m2": 1.91, "asymmetry": 0.72, "isotope": "91Zr", "quadrupole_coupling_size_MHz": 8.15, "highest_NQR_line_MHz": 2.26}, "Ni": {"Vzz_1e21_V_per_m2": 8.93, "asymmetry": 0.2, "isotope": "61Ni", "quadrupole_coupling_size_MHz": 35.0, "highest_NQR_line_MHz": 17.6}, "Bi": {"Vzz_1e21_V_per_m2": 8.57, "asymmetry": 0.24, "Vzz_axis": "at 80° to its shortest bond (to Zr)", "isotope": "209Bi", "quadrupole_coupling_size_MHz": 87.5, "highest_NQR_line_MHz": 14.5}}}, "ground_state": {"method": "r²SCAN", "program": "our DFT code", "energy_above_hull_meV_per_atom": 54, "magnetic_order": "none"}, "notes_on_the_results": {"notes": ["By Löwdin's projections, Bi's p orbital along the axis of Vzz holds 1.27 electrons, and the two across it 1.26 each on average. These counts move charge from anions to cations, so they compare only between sites with like neighbours, and to about 0.03 electron. In our tests an imbalance of under 0.2 electron followed the gradient poorly.", "At Zr1, Zr2, Zr3 and Ni, a coarser mesh of k-points may change the gradient by up to a quarter, or by 0.04 × 10²¹ V/m² where it is small."]}, "run_times": {"this_property": ["Our DFT code, r²SCAN single point with electric field gradients, 2 runs (10 atoms, 800 eV cutoff): 76 s (910 k-points) and 2.1 min (1,800 k-points) on 16 vCPUs (AMD EPYC).", "Our DFT code, r²SCAN single point (10 atoms, 440 k-points): 22 s on 16 vCPUs (AMD EPYC).", "Together these used 60 vCPU-minutes."]}}